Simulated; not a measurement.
{"formula": "LiMgAl3H12", "space_group": "P2_1/c", "property": "orbital make-up of the electronic states", "method": {"name": "r²SCAN, with Löwdin's projections of the states", "program": "our DFT code", "known_error": "In our tests on 61 crystals, our DFT code and VASP agreed within 0.05 eV on a centre and 1 point on a share nine times in ten, but another choice of orbitals often changes a share by 10 to 60% of itself, and typically moves a centre by 0.1 eV, or by 0.3 for an early metal's d and 0.7 for a metal's p."}, "notes": ["Our DFT code projects the states on free atoms' orbitals, made orthogonal by Löwdin's method, and our own script averages over energy, so counts and shares are approximate.", "A shell's centre is the mean energy of the middle 80% of its filled states, over all its element's atoms, and its marks are the means around their 10% and 90% points. Its count includes its share of the bonds, so a formally empty shell has one too.", "Energies are from the valence-band top, and states are counted down to −12 eV, or −17 for Al 3p. A shell may have gaps between its marks, so its centre is a mean and needn't be a level. Weight in a distant band can pull a mark far out, and the centre too.", "The shares of the highest filled and the lowest empty state are means over any states that are degenerate with them. Those within 0.3 eV can differ, since a flatter band nearby can outweigh that state.", "The rest of the states lies in shells that aren't named, such as most elements' outer s, or in no orbital, as between the atoms. At the lowest empty state it is so large that the named shells are a poor description. Most metals' empty p shells aren't projected on, so their neighbours' counts and shares take in part of that weight.", "The remaining notes are on the crystal's structure and ground state.", "The gap in r²SCAN is typically 20 to 30% too narrow, by our tests."], "values": {"filled_shells": {"Al 3p": {"electrons_per_atom": 1.7, "centre_eV": -1.22, "lower_mark_eV": -2.9, "upper_mark_eV": -0.2}, "H 1s": {"electrons_per_atom": 1.3, "centre_eV": -1.67, "lower_mark_eV": -4.6, "upper_mark_eV": -0.3}}, "shares_within_0.3_eV_of_the_valence_band_top_percent": {"H 1s": 73, "Al 3p": 24, "the rest": 2}, "shares_within_0.3_eV_of_the_conduction_band_bottom_percent": {"Al 3p": 51, "H 1s": 10, "the rest": 39}, "shares_of_the_highest_filled_state_percent": {"H 1s": 74, "Al 3p": 23, "the rest": 2}, "shares_of_the_lowest_empty_state_percent": {"Al 3p": 40, "H 1s": 10, "the rest": 50}}, "structure": {"cell": {"a": 8.278, "b": 8.741, "c": 14.019, "beta": 124.71}, "sites": [["Li", "4e", 0.1305, 0.0281, 0.3806], ["Mg", "4e", 0.3707, 0.0308, 0.1168], ["Al", "4e", 0.0411, 0.7485, 0.0034], ["Al", "4e", 0.2354, 0.1313, 0.8452], ["Al", "4e", 0.4765, 0.6226, 0.8608], ["H", "4e", -0.0014, 0.6253, 0.9072], ["H", "4e", 0.0507, 0.6867, 0.1146], ["H", "4e", 0.0422, 0.0271, 0.7841], ["H", "4e", 0.1261, 0.1204, 0.0623], ["H", "4e", 0.2098, 0.1883, 0.323], ["H", "4e", 0.2452, 0.661, 0.5463], ["H", "4e", 0.2986, 0.073, 0.5461], ["H", "4e", 0.3409, 0.624, 0.9088], ["H", "4e", 0.3609, 0.1039, 0.9856], ["H", "4e", 0.3786, 0.5066, 0.7513], ["H", "4e", 0.3839, 0.0709, 0.8123], ["H", "4e", 0.4786, 0.7123, 0.3078]], "relaxed_in": "r²SCAN", "starting_structure": "a calculated one from the Materials Project"}, "ground_state": {"method": "r²SCAN", "program": "our DFT code", "energy_above_hull_meV_per_atom": 39, "magnetic_order": "none"}, "run_times": {"this_property": ["Our DFT code, r²SCAN single point with density of states (68 atoms, 3×3×3 k-mesh, 245-point k-mesh for the density of states): 65 s on 16 vCPUs (AMD EPYC)."]}}